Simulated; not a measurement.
{"formula": "KCeGeSe4", "space_group": "P2_1", "property": "core-level shift in X-ray photoemission", "of": {"line": "K 2p", "reference": "potassium, in space group 229"}, "method": {"name": "r²SCAN without spin–orbit coupling, with a core electron taken out of one atom in a supercell of 56 atoms, and the valence electrons relaxed (ΔSCF). Our own script subtracts the reference crystal's result", "program": "VASP 6.6.1", "known_error": "Our only tests on magnets were ten lines of Fe, Co, Ni, NiO, Co₃Sn₂S₂, CuBi₂O₄ and VN (to which r²SCAN gives moments), of which divalent Cu's lay 1.5 eV below the measured one, and the others from 0.7 below to 0.4 above, while in ionic oxides without moments most lines were about 1 eV too high."}, "notes": ["Counted from the valence band's top, as the known error's measurements of such crystals are too, a shift tells as much of that top as of the atom's charge. Counted from the Fermi level, as most spectra are, the line would lie higher by up to that top's real distance from the conduction band. The top is r²SCAN's, whose error differs between kinds of state, so a small shift between two crystals with unlike tops may be the functional's.", "The f states of Ce are treated as ordinary bands, without spin–orbit coupling or a correction for their correlation. If they lie at the valence band's top, the energy, which is counted from there, is less sure than usual.", "A positive shift is a higher binding energy than the reference's. The initial-state part is from the level's depth in the ground state, and the screening part is positive where the hole is screened less well than in the reference. Satellites, vibrations and surfaces are left out.", "The level's depth is from the crystal's own cell, and the screening part from two runs of the supercell with the same settings, with the hole and without. There the hole's atom is a species of its own, and the others may have softer PAW files.", "The reference was calculated at its measured structure.", "The remaining notes are on the crystal's structure and ground state.", "r²SCAN leaves the 4f electron of trivalent Ce at the Fermi level, which can make an insulator a metal. A partly filled 4f shell has several states in r²SCAN, and a calculation can end in one that is up to 0.1 eV per atom above the lowest.", "r²SCAN+rVV10 can choose the wrong magnetic order, or give one to a crystal that really has none."], "caution": "Some of these results are doubtful; see the notes after them.", "values": {"binding_energy_shift_eV": null, "counted_from": "the valence band's top", "reference_counted_from": "the Fermi level"}, "structure": {"cell": {"a": 6.866, "b": 7.031, "c": 8.885, "beta": 107.93}, "sites": [["K", "2a", 0.2461, 0, 0.4381], ["Ce", "2a", 0.2659, 0.0106, 0.9431], ["Ge", "2a", 0.2838, 0.4752, 0.1841], ["Se", "2a", 0.0779, 0.4228, 0.9208], ["Se", "2a", 0.0865, 0.4723, 0.3549], ["Se", "2a", 0.4678, 0.732, 0.7656], ["Se", "2a", 0.4886, 0.75, 0.22]], "relaxed_in": "r²SCAN+rVV10", "starting_structure": "a calculated one from the Materials Project"}, "ground_state": {"method": "r²SCAN+rVV10", "program": "our DFT code", "energy_above_hull_meV_per_atom": 0, "magnetic_order": "ferromagnetic", "kind_of_order_is_decided_in_this_method": false}, "notes_on_the_results": {"notes": ["The hole leaves the supercell charged, and the permittivity with which that is corrected for couldn't be calculated. So the energies and their parts from the screening are too low, by up to about 1.5 eV in a supercell of the usual size, and aren't counted as this crystal's values. The range over the sites needs no such correction.", "These are the figures that aren't counted. K: 293.33 eV, which is 1.27 lower than in potassium: −1.93 from the level's depth in the ground state, and +0.66 from the screening of the hole.", "The spins were started in the crystal's ferromagnetic order. The reference, potassium, is calculated with no moments allowed, so any shift includes what the moments themselves do.", "The remaining notes are on the crystal's structure and ground state.", "The magnetic order is undecided, since the lowest states are too close to rank with confidence.", "Beside the open 4f shell of trivalent Ce, the gap in r²SCAN+rVV10 usually opens at the 4f levels, and one of this size was typically a third of HSE06's in our tests."]}, "run_times": {"this_property": ["Our DFT code, PBEsol+U DFPT permittivity and Born charges with their ground state, with its SCF unconverged, 2 runs (14 atoms, 80 k-points, spin-polarised): 5.2 to 11 min each on 16 vCPUs (AMD EPYC).", "Its runs, timed or not, include those on its reference."]}}